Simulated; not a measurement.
{"formula": "CrNiP", "space_group": "Pnma", "property": "magnetic ground state among collinear orders", "method": {"name": "r²SCAN", "program": "dft", "known_error": "On metals of V to Ni other than oxides and halides in our tests, it told rightly whether a magnet has a net moment or is an antiferromagnet in 82 of 96, made strong magnets' net moments 14% too large on average, and gave moments to 13 of 22 that have no magnetic order."}, "notes": ["The moments are spins alone, and a site's is that within a sphere whose radius is about 0.4 of its atom's shortest bond.", "The polarisation is averaged over about 0.1 eV.", "Moments that are too large can reverse the polarisation's sign, as they do in iron.", "In our tests r²SCAN made most magnetic metals' net moments too large, a few by over half. A weak moment can be several times too large, and even a large one may not be real.", "r²SCAN's large moments on Cr made several metals' volumes over 5% too large in our tests."], "caution": "Some of these results are doubtful; see the notes after them.", "values": {"magnetic_order": "ferromagnetic", "kind_of_order_is_decided_in_this_method": true, "net_moment_μB_per_formula_unit": 3.01, "magnetisation_T": 0.99, "site_moments_μB": {"Cr": 2.83, "Ni": 0.07, "P": -0.12}, "spin_polarisation_at_fermi_level_percent": 75, "list_of_orders": [{"order": "parallel spins", "energy_meV_per_magnetic_atom": 0}, {"order": "spins opposed in none of the Cr–Cr pairs at 2.94 Å, half at 3.16 Å and half at 6.45 Å", "energy_meV_per_magnetic_atom": 74}, {"order": "spins opposed in all of the Cr–Cr pairs at 2.94 Å, half at 3.16 Å and half at 6.45 Å", "energy_meV_per_magnetic_atom": 108}, {"order": "spins opposed in half of the Cr–Cr pairs at 2.94 Å, all at 3.16 Å and none at 6.45 Å", "energy_meV_per_magnetic_atom": 117}]}, "measured": ["The measured net moment is 0.816 μB per formula unit, with 9.7% by weight of a second CrNiP phase, at 4.2 K, from an Arrott plot of magnetisation, on a polycrystal (Stadnik et al., Journal of Physics: Condensed Matter, 2008).", "A measured moment includes the orbital part, which a calculation without spin–orbit coupling leaves out.", "Measured: net moment 0.272 μB/atom (with 9.7% by weight of a second CrNiP phase, at 4.2 K, from an Arrott plot of magnetisation, on a polycrystal).", "Measured: saturation moment per atom 0.272 μB (polycrystal, 4.2 K, SQUID magnetometry)."], "structure": {"cell": {"a": 5.942, "b": 3.518, "c": 6.795}, "sites": [["Cr", "4c", 0.0319, 0.25, 0.1711], ["Ni", "4c", 0.138, 0.25, 0.5629], ["P", "4c", 0.2581, 0.25, 0.873]], "relaxed_in": "r²SCAN", "starting_structure": "a calculated one from the Materials Project"}, "ground_state": {"method": "r²SCAN", "program": "dft", "energy_above_hull_meV_per_atom": 0}, "notes_on_the_results": {"notes": ["By their coarse meshes of k-points, the list's energies can be several meV off.", "This is the lowest state found from 14 collinear starts. The list's distances and energies, per Cr, are from rougher runs with fewer k-points, on the structure relaxed from parallel spins. With the two compared states relaxed and with the full k-points, the best other state lies 69 meV per Cr higher. The list leaves out further states, from +123 up."]}}